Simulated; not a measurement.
{"formula": "CaGa2P2", "space_group": "R-3m", "property": "spin–orbit splittings at the band edges", "method": {"name": "r²SCAN with spin–orbit coupling", "program": "dft", "known_error": "In our tests on 11 semiconductors with no atom heavier than tellurium, r²SCAN's split-off energies were typically 5% under the measured ones (in Carrier and Wei, arXiv:cond-mat/0403409), while its gaps are usually too narrow, and its spin splittings have had only one test against measurement (Sakano et al., arXiv:1205.3005)."}, "notes": ["The bands, and so the gap, were made self-consistent with spin–orbit coupling, with no atom moved.", "The crystal has an inversion, which with time reversal keeps every level twofold, so no band's spins are split.", "Coordinates of k are in the reciprocal axes of the conventional cell."], "caution": "The crystal's structure or ground state is in some doubt; see the notes after the results.", "values": {"r²SCAN_gap_without_the_coupling_eV": 0.38, "r²SCAN_gap_with_the_coupling_eV": 0.37, "valence_top_at": "zone-boundary point k = (0, 0, 1.5)", "conduction_bottom_at": "zone-boundary point k = (0, 0.5, 1)", "valence_spin_splitting_meV": 0, "valence_spin_splitting_coefficient_α_eV_Å": 0, "conduction_spin_splitting_meV": 0, "conduction_spin_splitting_coefficient_α_eV_Å": 0}, "structure": {"cell": {"a": 3.849, "c": 24.508}, "sites": [["Ca", "3a", 0, 0, 0], ["Ga", "6c", 0, 0, 0.4503], ["P", "6c", 0, 0, 0.2563]], "relaxed_in": "r²SCAN", "starting_structure": "a guess, made by putting other elements into another crystal's structure, and relaxing or resizing it with learned potentials"}, "ground_state": {"method": "r²SCAN", "program": "dft", "energy_above_hull_meV_per_atom": 0, "magnetic_order": "none"}, "notes_on_the_results": {"notes": ["Without the coupling, neither edge is a threefold level that lies clear of the other bands, so no split-off energy is given.", "The remaining notes are on the crystal's structure and ground state.", "In r²SCAN, a gap as narrow as this crystal's is often half the real one, or less."]}, "run_times": {"this_property": ["r²SCAN+SOC single point with band energies (5 atoms, 196 k-points, with a search for the band edges over many further k-points): 6 s on 16 vCPUs (AMD EPYC)."]}}